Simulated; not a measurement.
{"formula": "LiPbNp2O8", "space_group": "C2/m", "property": "band gap", "method": {"name": "HSE06, without phonons or spin–orbit coupling", "program": "dft", "known_error": "In our tests HSE06 left no gap in two magnets that are measured to have one of about 1 eV or more."}, "notes": ["The calculation keeps the crystal's symmetry, so it could miss a gap that needs orbitals or charges to order, or atoms to pair.", "The remaining notes are on the crystal's structure and ground state.", "A partly filled 5f shell has several states in r²SCAN, and a calculation can end in one that is up to 0.1 eV per atom above the lowest, with another gap and another ranking of the magnetic orders.", "The ground state's moments on neptunium are the spins alone, without the orbital moments that spin–orbit coupling brings. The real moments on neptunium, and their order, may be quite different, or they may vanish.", "r²SCAN can give a metal moments that are too large, or that the real one lacks, and can choose the wrong order."], "caution": "Some of these results are doubtful; see the notes after them.", "values": {"band_gap_eV": 0.0, "sizes_of_the_largest_moments_within_atomic_spheres_μB": {"Np": 0.94, "Pb": 0.14}}, "structure": {"cell": {"a": 7.4, "b": 6.9, "c": 7.006, "beta": 92.35}, "sites": [["Li", "2a", 0, 0, 0], ["Pb", "2c", 0, 0, 0.5], ["Np", "4i", 0.4973, 0, 0.2419], ["O", "4i", 0.3262, 0, 0.0143], ["O", "4i", 0.3317, 0, 0.5196], ["O", "8j", 0.0003, 0.2282, 0.2302]], "relaxed_in": "r²SCAN", "starting_structure": "a calculated one from the Alexandria database"}, "ground_state": {"method": "r²SCAN", "program": "dft", "energy_above_hull_meV_per_atom": 116, "band_gap_eV": 0.0, "band_gap_with_spin_orbit_eV": 0.0, "magnetic_order": "ferromagnetic", "kind_of_order_is_decided_in_this_method": false}, "notes_on_the_results": {"notes": ["It isn't counted as a half-metal in HSE06: the majority spin has a gap of 2.92 eV, but the Fermi level lies at or beyond its lower edge.", "HSE06's state is the lower of two that were found with the d or f orbitals filled differently, by 9 meV per atom.", "HSE06's run for the gap ends with other moments than the ground state's: the net moment per formula unit goes from 1.00 to 2.93 μB.", "The remaining notes are on the crystal's structure and ground state.", "The magnetic order is undecided, since the lowest states are too close to rank with confidence.", "The ground state's Fermi level lies less than 0.1 eV below a gap of about 0.9 eV, with 1 hole between them for every 12 atoms. r²SCAN puts the filled 5f levels of neptunium too high and the empty ones too low, which can close a gap, and then makes its magnetic order unreliable. Such salts are usually insulators, so the real crystal may well have a gap."]}, "run_times": {"this_property": ["HSE06 single point with band energies, 2 runs (12 atoms, 96 k-points, bands at 3 k-points, spin-polarised): 5.7 to 10 min each on 16 vCPUs (Intel Xeon).", "PBEsol+U single point, 2 runs (12 atoms, 16 k-points, spin-polarised): 24 s each on 4 vCPUs (Intel Xeon).", "PBEsol+U search for the lowest filling of the orbitals (12 atoms, 16 k-points, spin-polarised, light settings): 13 s on 4 vCPUs (Intel Xeon).", "Together these used 4.3 vCPU-hours."]}}